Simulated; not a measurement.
{"material": "amorphous SiO₂/largely crystalline HfO₂ with an oxide layer of 75% Pb and 25% Th", "family": "dipole layers between amorphous silica and largely crystalline hafnia", "design": {"dopant": "Pb", "codopant": "Th", "share": 25}, "added_cations_1e14_per_cm2": {"Pb": 5.44, "Th": 1.81}, "method": "Learned potentials made this structure. NEP89 quenched the two films, and PET-MAD relaxed them, and then, with every mass set to 25 u, melted the middle of the stack at 5000 K, held it at 3200 K for 4.5 ps, cooled it to 1400 K in 9 ps and then to 100 K, and relaxed it. r²SCAN at 500 eV (PAW, Γ point, dipole correction) then relaxed it for up to 12 steps, towards 0.12 eV/Å. Atoms tagged 0 stayed where the potentials put them, and those tagged 2 moved as one body. The undoped stacks' and crystalline oxides' values were calculated beforehand in the DFT code, with the same PAW files. A threshold shift is the vacuum step of a blank, which is the same stack with a layer of HfO₂, less this stack's.", "check_against_measurements": "This method missed its check: for six elements, differences between mean shifts were 0.32 V off, where 0.25 was allowed and predicting no change gives 0.44. That supports a large change's direction, and not its size. The other quantities are unchecked. No measured shift was compared for Pb. No measured shift was compared for Th.", "limits": "There is no silicon channel, gate metal or fixed charge, and the layer was put at the interface by hand. The potentials have no explicit long-range electrostatics. PET-MAD's energies favour large dipoles more than r²SCAN's do, so it probably exaggerates differences between layers. The slab's free faces can set its gap. The melt's height is fixed by an assumed volume for each oxide, which the added thickness mostly repeats.", "note": "This is one small glass. Its step scatters from glass to glass by 0.6 to 1.2 V, depending on the layer, so only the mean of many is a prediction. A state's shares are as the DFT code divides it among the atoms, and another division would give other shares.", "zero_of_the_shifts": "The blank only adds HfO₂ to HfO₂, which should shift nothing, yet its vacuum step lies 0.26 ± 0.05 V from that of the stack with no layer, for an unknown cause. So the zero of these shifts is unsure by about that much, and those from the blank were mostly more negative than the measured ones.", "threshold_shift_of_all_cells_V": {"mean": -0.705, "standard_error": 0.078, "cells": 128, "mean_from_the_stack_with_no_layer": -0.44}, "r2SCAN": {"vacuum_step_hafnia_less_silica_eV": -1.33, "slab_gap_eV": 3.682, "highest_filled_state_shares": {"O": 0.69, "Si": 0.01, "Hf": 0.02, "Th": 0.03, "Pb": 0.26}, "lowest_empty_state_shares": {"O": 0.39, "Si": 0.02, "Hf": 0.0, "Th": 0.01, "Pb": 0.57}, "threshold_shift_V": 0.534, "largest_force_left_eV_per_angstrom": 0.605, "dopants": {"Pb": {"effective_coordination_number": 3.57, "oxygen_bond_angstrom": 2.36, "share_of_its_oxygens_on_Si": 0.35, "share_of_its_oxygens_on_Hf": 0.53}, "Th": {"effective_coordination_number": 4.6, "oxygen_bond_angstrom": 2.326, "share_of_its_oxygens_on_Si": 0.36, "share_of_its_oxygens_on_Hf": 0.64}}, "Si_O_Si_bridges": 43, "oxygens_on_one_Si": 10, "O_O_bonds": 0}, "structure_from_the_learned_potentials": {"cell_angstrom": [10.5, 10.5, 30.0], "elements": "O Si O O Si O O O Si O O O Si Si O O Si O O Si Si Si O O O O O O O Si Si O O Si O Si Si O Si O O O O O O O Si O O Si O Si O Si O Si O O O Si O O O Si O O Si Si O O O O O O Hf O O Hf O Hf O Hf O O Hf O O O O O O Hf O O Hf Hf O O Hf O Hf O O O O O O Hf Hf Hf O Hf O Hf Hf O Hf O O O O Hf O O O Hf Hf O O Hf O O O Hf O O Hf O O O Hf O O O O O Th O Pb Pb O O O Th O Pb O O Pb O Pb Pb", "tags": "111010011110011110000000011011011100110100001000111110100110100100001011222122221211212122112121111122112111112221121122112212211222121112221221111111111111111111", "positions_angstrom": [[0.552, 7.989, 12.662], [0.684, 8.698, 11.183], [5.985, 6.172, 9.365], [5.727, 4.44, 7.543], [4.353, 7.931, 11.988], [9.86, 3.636, 6.143], [4.069, 10.345, 7.882], [7.632, 7.974, 10.778], [2.202, 2.152, 14.051], [6.841, 3.771, 9.844], [3.112, 7.198, 12.729], [3.89, 1.062, 5.539], [5.192, 7.603, 6.327], [5.574, 10.02, 13.547], [0.838, 5.097, 10.423], [3.191, 5.81, 9.396], [1.592, 6.178, 9.528], [2.062, 2.992, 5.892], [9.553, 6.292, 6.301], [6.739, 4.906, 8.7], [4.602, 10.347, 6.336], [10.162, 10.208, 6.769], [0.714, 2.523, 8.079], [4.682, 3.587, 5.455], [3.867, 2.398, 7.798], [8.242, 7.125, 13.343], [2.328, 1.739, 12.476], [0.279, 1.008, 5.972], [8.736, 2.021, 9.308], [8.557, 8.667, 9.63], [3.622, 2.554, 6.178], [10.415, 1.47, 16.711], [4.441, 9.474, 12.496], [7.228, 7.916, 12.358], [6.201, 0.14, 6.504], [4.479, 6.776, 9.171], [1.696, 7.109, 13.528], [0.626, 1.602, 10.497], [4.22, 1.172, 8.824], [3.25, 1.158, 10.104], [7.399, 4.626, 5.567], [4.439, 8.884, 5.629], [8.222, 4.952, 8.014], [5.248, 6.187, 5.533], [5.815, 1.428, 9.263], [1.017, 6.368, 8.009], [5.783, 4.693, 5.95], [9.318, 7.638, 8.637], [1.098, 5.618, 13.623], [0.418, 0.975, 15.288], [1.712, 9.922, 11.379], [1.997, 0.969, 11.105], [0.558, 2.44, 14.372], [8.778, 4.847, 6.468], [7.02, 9.433, 12.956], [7.301, 9.563, 7.007], [8.658, 9.953, 6.228], [3.345, 3.162, 14.413], [1.398, 7.665, 10.187], [10.303, 7.266, 7.393], [5.674, 1.119, 13.629], [10.142, 0.188, 8.323], [4.367, 7.405, 7.698], [7.178, 2.163, 9.92], [7.586, 9.566, 8.609], [0.325, 8.695, 6.739], [10.347, 1.604, 9.09], [0.586, 2.57, 6.464], [7.202, 1.749, 11.448], [6.732, 8.081, 6.604], [9.762, 9.26, 10.606], [4.325, 7.884, 10.371], [8.807, 9.477, 22.531], [5.307, 6.755, 22.73], [1.808, 8.229, 24.116], [1.649, 0.22, 18.706], [3.549, 1.833, 24.539], [0.054, 0.392, 23.009], [5.3, 4.225, 22.533], [0.054, 5.641, 23.016], [1.206, 5.239, 18.734], [5.31, 8.228, 24.12], [7.013, 5.38, 20.86], [8.941, 0.434, 18.89], [7.055, 0.391, 23.017], [8.77, 5.543, 18.879], [7.053, 1.83, 24.545], [7.024, 2.989, 19.935], [0.057, 9.524, 24.483], [1.805, 6.754, 22.728], [5.649, 7.845, 19.95], [1.822, 4.292, 20.418], [1.804, 1.505, 22.724], [5.316, 9.435, 15.013], [8.801, 2.977, 24.12], [1.717, 9.485, 20.301], [1.865, 7.893, 19.019], [6.435, 7.015, 17.219], [0.089, 1.502, 18.827], [1.937, 3.001, 17.439], [1.802, 2.976, 24.117], [7.06, 9.524, 24.493], [8.432, 8.005, 19.29], [4.928, 2.662, 17.08], [3.557, 7.084, 24.539], [3.552, 10.334, 20.791], [3.545, 5.338, 20.973], [8.849, 4.039, 20.22], [5.915, 8.859, 16.814], [3.704, 4.008, 17.665], [0.054, 1.83, 24.541], [3.555, 5.641, 23.014], [8.806, 6.755, 22.729], [2.315, 7.408, 17.018], [5.271, 4.107, 20.436], [8.804, 1.508, 22.727], [10.392, 6.885, 19.274], [0.0, 5.486, 20.897], [3.559, 9.527, 24.491], [0.058, 7.082, 24.544], [3.517, 3.244, 19.628], [8.894, 9.616, 20.396], [5.312, 9.475, 22.534], [5.305, 1.504, 22.731], [3.879, 8.559, 17.092], [8.808, 8.228, 24.117], [7.054, 5.64, 23.018], [0.254, 2.933, 20.346], [0.026, 8.317, 20.667], [3.554, 0.391, 23.014], [7.045, 4.273, 24.494], [1.811, 9.476, 22.53], [2.088, 0.794, 15.05], [5.301, 2.979, 24.119], [7.09, 0.008, 20.914], [0.125, 0.291, 20.826], [5.389, 9.69, 20.292], [8.796, 4.227, 22.536], [7.059, 7.081, 24.545], [1.802, 4.226, 22.534], [6.895, 6.568, 19.077], [0.047, 4.273, 24.49], [3.55, 4.276, 24.491], [9.397, 3.203, 18.301], [1.651, 7.763, 15.028], [6.914, 3.636, 13.778], [0.187, 4.36, 16.761], [10.194, 10.173, 14.739], [6.974, 5.492, 14.904], [5.007, 3.126, 12.699], [5.307, 5.078, 18.724], [7.871, 8.995, 16.117], [0.138, 7.159, 17.173], [9.507, 8.053, 15.244], [9.146, 5.4, 15.596], [7.115, 1.838, 17.878], [5.749, 7.192, 12.46], [5.791, 10.255, 18.342], [7.943, 1.672, 13.471], [2.92, 5.597, 16.664], [3.403, 0.75, 17.116], [10.225, 4.69, 12.212]]}, "structure_after_r2SCAN": {"cell_angstrom": [10.5, 10.5, 30.0], "elements": "O Si O O Si O O O Si O O O Si Si O O Si O O Si Si Si O O O O O O O Si Si O O Si O Si Si O Si O O O O O O O Si O O Si O Si O Si O Si O O O Si O O O Si O O Si Si O O O O O O Hf O O Hf O Hf O Hf O O Hf O O O O O O Hf O O Hf Hf O O Hf O Hf O O O O O O Hf Hf Hf O Hf O Hf Hf O Hf O O O O Hf O O O Hf Hf O O Hf O O O Hf O O Hf O O O Hf O O O O O Th O Pb Pb O O O Th O Pb O O Pb O Pb Pb", "tags": "111010011110011110000000011011011100110100001000111110100110100100001011222122221211212122112121111122112111112221121122112212211222121112221221111111111111111111", "positions_angstrom": [[0.5, 7.914, 12.501], [0.697, 8.778, 11.109], [5.977, 6.156, 9.378], [5.727, 4.44, 7.543], [4.344, 8.036, 11.939], [9.86, 3.636, 6.143], [4.069, 10.345, 7.882], [7.667, 7.975, 10.787], [2.337, 2.566, 13.699], [6.847, 3.757, 9.831], [3.081, 7.248, 12.599], [3.89, 1.062, 5.539], [5.192, 7.603, 6.327], [5.526, 10.315, 13.296], [0.802, 5.376, 10.562], [3.177, 5.842, 9.422], [1.59, 6.3, 9.545], [2.062, 2.992, 5.892], [9.553, 6.292, 6.301], [6.739, 4.906, 8.7], [4.602, 10.347, 6.336], [10.162, 10.208, 6.769], [0.714, 2.523, 8.079], [4.682, 3.587, 5.455], [3.867, 2.398, 7.798], [8.234, 7.496, 13.431], [2.496, 1.992, 12.205], [0.279, 1.008, 5.972], [8.74, 2.062, 9.164], [8.563, 8.681, 9.62], [3.622, 2.554, 6.178], [10.655, 2.013, 16.314], [4.374, 9.603, 12.377], [7.206, 8.124, 12.347], [6.201, 0.14, 6.504], [4.479, 6.776, 9.171], [1.722, 7.34, 13.496], [0.574, 1.605, 10.508], [4.22, 1.172, 8.824], [3.16, 1.034, 9.993], [7.399, 4.626, 5.567], [4.439, 8.884, 5.629], [8.222, 4.952, 8.014], [5.248, 6.187, 5.533], [5.793, 1.441, 9.314], [1.017, 6.368, 8.009], [5.783, 4.693, 5.95], [9.318, 7.638, 8.637], [1.029, 5.944, 13.965], [0.573, 1.408, 14.906], [1.642, 10.014, 11.554], [1.972, 1.004, 11.061], [0.69, 2.848, 13.963], [8.778, 4.847, 6.468], [6.966, 9.687, 12.748], [7.301, 9.563, 7.007], [8.658, 9.953, 6.228], [3.436, 3.634, 13.991], [1.477, 7.877, 10.034], [10.303, 7.266, 7.393], [5.538, 1.416, 13.269], [10.142, 0.188, 8.323], [4.367, 7.405, 7.698], [7.231, 2.152, 9.87], [7.586, 9.566, 8.609], [0.325, 8.695, 6.739], [10.347, 1.604, 9.09], [0.586, 2.57, 6.464], [7.44, 1.687, 11.355], [6.732, 8.081, 6.604], [9.761, 9.314, 10.567], [4.379, 7.928, 10.328], [9.13, 10.013, 22.0], [5.631, 7.29, 22.199], [2.132, 8.764, 23.585], [1.944, 0.707, 18.193], [3.873, 2.368, 24.009], [0.378, 0.928, 22.479], [5.624, 4.761, 22.002], [0.378, 6.177, 22.486], [1.573, 5.767, 18.148], [5.633, 8.763, 23.589], [7.288, 6.052, 20.326], [9.242, 0.892, 18.399], [7.379, 0.926, 22.486], [9.097, 6.01, 18.357], [7.377, 2.366, 24.014], [7.331, 3.573, 19.485], [0.381, 10.059, 23.952], [2.129, 7.29, 22.197], [6.046, 8.582, 18.897], [2.174, 4.828, 19.847], [2.128, 2.04, 22.193], [5.372, 9.856, 14.817], [9.125, 3.513, 23.59], [2.03, 9.997, 19.797], [2.119, 8.363, 18.598], [7.253, 7.72, 16.51], [0.38, 1.972, 18.422], [2.331, 3.538, 16.818], [2.125, 3.512, 23.586], [7.384, 10.06, 23.962], [8.816, 8.49, 18.791], [5.376, 3.41, 16.375], [3.88, 7.62, 24.009], [3.852, 10.871, 20.288], [3.879, 5.917, 20.432], [9.179, 4.527, 19.729], [6.081, 9.443, 16.619], [4.051, 4.607, 17.058], [0.377, 2.365, 24.01], [3.879, 6.177, 22.484], [9.13, 7.29, 22.198], [2.588, 7.918, 16.603], [5.618, 4.744, 19.88], [9.128, 2.043, 22.196], [10.709, 7.387, 18.801], [0.351, 5.994, 20.368], [3.883, 10.062, 23.96], [0.382, 7.617, 24.013], [3.907, 3.849, 19.033], [9.212, 10.101, 19.9], [5.636, 10.01, 22.004], [5.629, 2.039, 22.2], [4.067, 9.131, 16.886], [9.132, 8.764, 23.586], [7.378, 6.175, 22.487], [0.653, 3.451, 19.874], [0.338, 8.841, 20.21], [3.878, 0.926, 22.483], [7.368, 4.808, 23.963], [2.135, 10.011, 21.999], [2.23, 1.206, 14.697], [5.625, 3.514, 23.588], [7.404, 0.51, 20.395], [0.435, 0.809, 20.314], [5.686, 10.288, 19.756], [9.119, 4.762, 22.005], [7.382, 7.616, 24.014], [2.125, 4.761, 22.003], [7.304, 7.061, 18.438], [0.37, 4.808, 23.959], [3.874, 4.811, 23.96], [9.669, 3.626, 17.936], [1.891, 8.35, 14.732], [6.902, 4.008, 13.162], [0.377, 4.721, 16.18], [10.292, 10.608, 14.435], [6.893, 5.452, 14.811], [4.986, 3.45, 12.182], [5.726, 5.702, 18.121], [7.888, 10.237, 15.952], [0.269, 7.675, 16.728], [9.257, 8.732, 15.285], [9.069, 5.089, 15.213], [7.496, 2.361, 17.328], [5.748, 7.37, 12.494], [5.929, 11.086, 17.932], [7.811, 2.01, 13.409], [3.477, 6.27, 16.137], [3.684, 1.389, 16.634], [9.98, 5.298, 12.316]]}, "run_times": ["melt and quench of 2 cells with the learned potential PET-MAD, 64 runs (162 atoms): 2,107 to 6,017 s each on 4 vCPUs (AMD EPYC, Intel Xeon).", "r²SCAN relaxation, 128 runs (162 atoms): 150 to 1,161 s each on 16 vCPUs (AMD EPYC, Intel Xeon).", "HSE06 single point, 4 runs (162 atoms): 513 to 1,019 s each on 16 vCPUs (AMD EPYC, Intel Xeon)."]}